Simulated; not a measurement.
{"formula": "CeCu2P2", "space_group": "P-3m1", "property": "orbital make-up of the electronic states", "method": {"name": "r²SCAN, with Löwdin's projections of the states", "program": "our DFT code", "known_error": "In our tests on 61 crystals, our DFT code and VASP agreed within 0.05 eV on a centre and 1 point on a share nine times in ten, but another choice of orbitals often changes a share by 10 to 60% of itself, and typically moves a centre by 0.1 eV, or by 0.3 for an early metal's d and 0.7 for a metal's p."}, "notes": ["Our DFT code projects the states on free atoms' orbitals, made orthogonal by Löwdin's method, and our own script averages over energy, so counts and shares are approximate.", "A shell's centre is the mean energy of the middle 80% of its filled states, over all its element's atoms, and its marks are the means around their 10% and 90% points. Its count includes its share of the bonds, so a formally empty shell has one too.", "Energies are from the valence-band top, and states are counted down to −12 eV, or −17 for Ce 5d and P 3p. A shell may have gaps between its marks, so its centre is a mean and needn't be a level. Weight in a distant band can pull a mark far out, and the centre too.", "The shares of the highest filled and the lowest empty state are means over any states that are degenerate with them. Those within 0.3 eV can differ, since a flatter band nearby can outweigh that state.", "The rest of the states lies in shells that aren't named, such as most elements' outer s, or in no orbital, as between the atoms. Most metals' empty p shells aren't projected on, so their neighbours' counts and shares take in part of that weight.", "The d shell of Ce is wide enough to take in part of the neighbours' states, so its weight in the filled states can be too high.", "These states are calculated without spin–orbit coupling, which would split Ce 4f.", "The remaining notes are on the crystal's structure and ground state.", "r²SCAN leaves the 4f electron of trivalent Ce at the Fermi level, which can make an insulator a metal. A partly filled 4f shell has several states in r²SCAN, and a calculation can end in one that is up to 0.1 eV per atom above the lowest."], "caution": "The crystal's structure or ground state is in some doubt; see the notes after the results.", "structure": {"cell": {"a": 3.945, "c": 6.438}, "sites": [["Ce", "1a", 0, 0, 0], ["Cu", "2d", "1/3", "2/3", 0.3688], ["P", "2d", "1/3", "2/3", 0.7355]], "relaxed_in": "r²SCAN", "starting_structure": "a calculated one from the Alexandria database"}, "values": {"filled_shells": {"Ce 5d": {"electrons_per_atom": 2.5, "centre_eV": null, "lower_mark_eV": null, "upper_mark_eV": -0.6}, "Ce 4f": {"electrons_per_atom": 1.0, "centre_eV": -0.73, "lower_mark_eV": -3.0, "upper_mark_eV": -0.2}, "Cu 3d": {"electrons_per_atom": 9.7, "centre_eV": -2.96, "lower_mark_eV": -4.2, "upper_mark_eV": -1.5}, "P 3p": {"electrons_per_atom": 3.9, "centre_eV": -3.14, "lower_mark_eV": -5.2, "upper_mark_eV": -0.6}}, "shares_within_0.3_eV_of_the_valence_band_top_percent": {"Ce 4f": 37, "P 3p": 32, "Cu 3d": 21, "Ce 5d": 7, "the rest": 3}, "shares_within_0.3_eV_of_the_conduction_band_bottom_percent": {"Ce 4f": 95, "Ce 5d": 2, "Cu 3d": 1, "P 3p": 1, "the rest": 1}, "shares_of_the_highest_filled_state_percent": {"Ce 4f": 64, "P 3p": 21, "Cu 3d": 13, "the rest": 1}, "shares_of_the_lowest_empty_state_percent": {"Ce 4f": 95, "P 3p": 1, "the rest": 4}}, "ground_state": {"method": "r²SCAN", "program": "our DFT code", "energy_above_hull_meV_per_atom": 13, "magnetic_order": "none"}, "notes_on_the_results": {"notes": ["Part of Ce 5d lies far down, among the s bands, which pull its lower mark down to −9.2 eV, and can pull its centre too, which comes out at −3.18 eV, so neither is given as a value.", "The remaining notes are on the crystal's structure and ground state.", "The crystal lies 13 meV per atom above another structure of this formula, one from our own calculations in space group Pnma.", "In r²SCAN, a gap as narrow as this crystal's is often half the real one, or less.", "Its Ce comes out tetravalent, with no moment, which is doubtful in a compound without N, O, F or Cl: in our tests Ce was trivalent in all 30 such compounds that had a gap and a measured structure, though most of their formulas ask for that. So the real crystal, if it exists, may have moments on Ce, and then a narrower gap or none, whatever the method's usual error."]}, "run_times": {"this_property": ["Our DFT code, r²SCAN single point with density of states (5 atoms, 405 k-points, 2,304-point k-mesh for the density of states): 32 s on 4 vCPUs (Intel Xeon)."]}}